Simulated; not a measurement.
{"material": "amorphous B₆₅Al₁₉Si₁₀Mg₆ oxide", "family": "silicate glasses and oxynitrides", "design": {"base": "B", "second": "Mg", "second_percent": 6, "third": "Si", "third_percent": 10, "fourth": "Al", "fourth_percent": 19, "nitrogen": 0}, "nominal_atomic_percent": {"Al": 7.54, "B": 25.79, "Mg": 2.38, "O": 60.32, "Si": 3.97}, "method": "One cell of this glass, which learned potentials quenched from the melt and DFT then relaxed. One cell's values scatter about the glass's. Springs kept the hot anions from pairing. So fast a quench leaves more disorder than a real glass has, and the composition may really crystallise or unmix. VASP then calculated the cells in r²SCAN+rVV10 at one k-point, without spin. A learned potential proposes how the ions follow a strain or a field, and directions in which it slides are pinned. That can leave one cell's modulus a fifth too high. The moduli are Voigt's averages, an upper bound. Neighbours are counted within 1.32 times the cation's usual distance to its three nearest anions, and their means are over the cations. The mean bond length averages each kind of bond's median. The formation energy is from the elements' crystals and molecules, with no correction. The electrons' responses are plain r²SCAN's. The spectrum is of independent electrons on a finer mesh, with the empty bands raised by HSE06's shift. Tauc's line is fitted where α is 30,000 to 200,000 per cm, and no gap is given where it ends well below the cells' lowest transitions. The index is at 633 nm, from ε∞ in a finite field, with that spectrum's dispersion.", "check_against_measurements": {"summary": "Against measurements on dense films and bulk glasses of oxides and oxynitrides, this method's mean error, and its root-mean-square error in a change, were: density 1% low and 5% (45 cases); Young's modulus 18% low and 21% (29 cases); index 1% high and 3% (34 cases); dielectric constant κ 3% low and 37% (76 cases); Tauc gap 13% low and 23% (31 cases, and 1 with no value). Over amorphous materials of all sorts, they were 1% high and 2% for 50 bond lengths, and 1% high and 13% for 53 coordination numbers. No formation energy or thermal conductivity was compared.", "properties": {"density": {"bar": "met", "least_change_taken_as_resolved": "12%"}, "Young's modulus": {"bar": "missed, with an error in a change of 21% (23% among films), against a bar of 11% and 64% for predicting no change", "least_change_taken_as_resolved": "26%"}, "refractive index": {"bar": "missed, with an error in a change of 4.1% among films, against a bar of 3.5% and 19% for predicting no change", "least_change_taken_as_resolved": "7%"}, "dielectric constant κ": {"bar": "missed, with an error in a change of 37% (45% among films), against a bar of 15% and 90% for predicting no change", "least_change_taken_as_resolved": "57%"}, "Tauc gap": {"bar": "missed, with an error in a change of 23%, against a bar of 9% and 39% for predicting no change", "least_change_taken_as_resolved": "26%"}, "mean bond length": {"bar": "missed, with an error in a change of 2.7% among films, against a bar of 2% and 22% for predicting no change", "least_change_taken_as_resolved": "4%"}, "mean coordination number": {"bar": "missed, with an error in a change of 13% (15% among films), against a bar of 10% and 69% for predicting no change", "least_change_taken_as_resolved": "17%"}}}, "atoms_in_the_cell": {"Al": 7, "B": 25, "Mg": 3, "O": 59, "Si": 4}, "density_g_per_cm3": 2.195, "youngs_modulus_gpa": 50.972, "mean_coordination": 3.436, "mean_bond_length_angstrom": 1.549, "formation_energy_ev_per_atom": -2.715, "bulk_modulus_gpa": 25.949, "shear_modulus_gpa": 21.734, "failures": [], "structure_from_the_learned_potential": {"cubic_cell_side_angstrom": 10.594, "positions_angstrom": {"Al": [[8.856, 8.087, 2.644], [8.211, 0.573, 0.562], [7.679, 5.935, 0.862], [2.15, 2.42, 3.029], [8.771, 7.966, 7.337], [5.276, 10.003, 0.156], [3.802, 9.118, 6.877]], "B": [[2.702, 2.506, 5.547], [4.375, 2.687, 1.33], [3.232, 3.848, 7.592], [0.019, 10.188, 10.411], [9.633, 4.651, 10.31], [8.023, 1.201, 8.27], [4.237, 4.916, 0.886], [7.109, 6.491, 3.601], [8.783, 8.399, 10.348], [1.195, 4.802, 3.816], [4.11, 3.222, 9.733], [0.167, 9.833, 6.016], [6.545, 4.517, 6.146], [1.862, 9.079, 9.217], [6.643, 10.009, 2.535], [5.747, 0.348, 7.938], [5.242, 2.599, 5.289], [3.418, 0.398, 2.037], [10.5, 1.473, 1.466], [3.152, 6.011, 8.834], [10.476, 1.191, 7.475], [10.585, 3.265, 8.669], [1.924, 7.079, 10.591], [0.22, 2.742, 4.799], [9.72, 5.394, 8.018]], "Mg": [[5.065, 0.118, 4.929], [8.01, 2.099, 5.645], [9.244, 5.414, 5.202]], "O": [[0.222, 4.141, 4.628], [3.915, 2.082, 5.054], [9.169, 1.46, 1.649], [7.802, 9.415, 2.898], [5.495, 0.081, 9.204], [6.211, 1.764, 4.928], [3.061, 5.156, 7.757], [2.597, 9.119, 8.111], [8.165, 1.24, 9.577], [3.77, 4.441, 10.246], [3.312, 9.728, 5.265], [4.625, 7.678, 6.46], [6.839, 6.035, 2.376], [2.484, 0.193, 3.038], [0.847, 6.11, 3.688], [5.632, 8.342, 0.101], [9.853, 9.005, 6.499], [3.707, 1.846, 2.207], [2.184, 8.399, 10.391], [3.921, 2.969, 8.424], [2.241, 4.169, 3.282], [9.478, 5.64, 9.334], [0.76, 9.63, 4.786], [2.491, 3.278, 6.59], [5.361, 3.791, 5.914], [0.61, 9.682, 9.304], [6.161, 6.701, 4.546], [7.23, 8.117, 6.59], [1.549, 6.592, 1.21], [9.448, 6.293, 7.032], [6.488, 5.875, 10.211], [10.54, 8.27, 2.485], [8.619, 8.202, 9.068], [9.773, 2.018, 4.932], [8.483, 6.792, 3.866], [10.224, 4.149, 7.666], [9.07, 1.268, 7.352], [8.959, 4.759, 0.85], [1.972, 6.22, 9.515], [10.414, 3.557, 9.983], [0.731, 2.277, 2.142], [0.524, 0.608, 0.525], [9.309, 9.703, 0.185], [5.518, 10.128, 3.203], [1.593, 2.149, 4.758], [6.662, 0.018, 1.179], [6.378, 5.656, 6.869], [5.002, 10.449, 6.914], [3.793, 10.33, 0.997], [4.556, 2.28, 0.041], [0.508, 2.056, 8.318], [0.603, 0.352, 6.728], [7.758, 4.096, 5.695], [6.844, 1.153, 7.557], [8.498, 7.588, 0.84], [4.608, 3.939, 1.785], [2.412, 8.183, 3.264], [4.333, 6.234, 1.032], [4.269, 6.758, 9.042]], "Si": [[6.072, 7.102, 6.146], [5.225, 6.861, 10.352], [2.213, 9.538, 4.117], [1.203, 7.31, 2.628]]}}, "structure_relaxed_by_dft": {"cubic_cell_side_angstrom": 10.632, "positions_angstrom": {"Al": [[8.908, 8.101, 2.645], [8.227, 0.555, 0.562], [7.724, 5.983, 0.867], [2.156, 2.372, 3.066], [8.808, 7.984, 7.365], [5.296, 10.019, 0.174], [3.787, 9.159, 6.882]], "B": [[2.706, 2.526, 5.582], [4.428, 2.687, 1.344], [3.293, 3.849, 7.638], [0.011, 10.262, 10.421], [9.678, 4.673, 10.357], [8.009, 1.192, 8.303], [4.267, 4.914, 0.908], [7.156, 6.539, 3.629], [8.836, 8.434, 10.375], [1.226, 4.806, 3.805], [4.173, 3.221, 9.786], [0.151, 9.851, 6.019], [6.543, 4.548, 6.177], [1.824, 9.13, 9.197], [6.685, 10.031, 2.556], [5.718, 0.343, 7.983], [5.251, 2.616, 5.308], [3.414, 0.407, 2.029], [10.52, 1.481, 1.485], [3.198, 6.046, 8.854], [10.459, 1.188, 7.479], [10.598, 3.261, 8.701], [1.923, 7.11, 10.588], [0.211, 2.774, 4.829], [9.757, 5.409, 8.05]], "Mg": [[5.071, 0.135, 4.956], [8.026, 2.134, 5.671], [9.275, 5.42, 5.225]], "O": [[0.233, 4.176, 4.634], [3.917, 2.109, 5.054], [9.18, 1.469, 1.634], [7.858, 9.436, 2.884], [5.48, 0.022, 9.242], [6.225, 1.776, 4.955], [3.163, 5.165, 7.799], [2.566, 9.135, 8.094], [8.177, 1.21, 9.61], [3.79, 4.428, 10.31], [3.317, 9.771, 5.262], [4.641, 7.733, 6.474], [6.894, 6.123, 2.384], [2.485, 0.219, 3.052], [0.919, 6.124, 3.66], [5.669, 8.36, 0.149], [9.901, 8.992, 6.506], [3.704, 1.847, 2.187], [2.111, 8.442, 10.379], [3.975, 2.965, 8.474], [2.257, 4.13, 3.29], [9.531, 5.662, 9.372], [0.758, 9.662, 4.785], [2.531, 3.285, 6.642], [5.364, 3.81, 5.938], [0.599, 9.789, 9.298], [6.215, 6.735, 4.584], [7.253, 8.144, 6.645], [1.591, 6.629, 1.187], [9.473, 6.305, 7.06], [6.529, 5.901, 10.261], [10.591, 8.275, 2.472], [8.682, 8.23, 9.093], [9.79, 2.063, 4.967], [8.542, 6.821, 3.895], [10.251, 4.157, 7.698], [9.048, 1.266, 7.365], [9.01, 4.808, 0.867], [2.007, 6.24, 9.52], [10.429, 3.554, 10.021], [0.712, 2.243, 2.208], [0.513, 0.635, 0.52], [9.351, 9.743, 0.175], [5.574, 10.158, 3.251], [1.585, 2.166, 4.809], [6.679, 0.005, 1.191], [6.359, 5.688, 6.898], [4.964, 10.51, 6.944], [3.813, 10.346, 1.017], [4.659, 2.289, 0.056], [0.452, 2.043, 8.333], [0.547, 0.35, 6.724], [7.765, 4.131, 5.73], [6.812, 1.16, 7.614], [8.55, 7.623, 0.833], [4.654, 3.939, 1.807], [2.425, 8.24, 3.244], [4.37, 6.236, 1.048], [4.301, 6.805, 9.107]], "Si": [[6.088, 7.141, 6.183], [5.259, 6.881, 10.417], [2.212, 9.58, 4.118], [1.235, 7.335, 2.607]]}}, "run_times": ["melt and quench on the learned potential PET-MAD-S 1.6, 6 runs (96 to 101 atoms): 3,351 to 4,782 s each on 4 vCPUs (AMD EPYC, Intel Xeon).", "r²SCAN+rVV10 relaxation in VASP, 6 runs (96 to 101 atoms): 247 to 901 s each on 16 vCPUs (AMD EPYC, Intel Xeon).", "r²SCAN response to a field in VASP, 4 runs (96 to 101 atoms): 676 to 1,001 s each on 16 vCPUs (AMD EPYC, Intel Xeon).", "r²SCAN response to a field in VASP (again, by damped steps, as the Born charges had missed their sum rule) (101 atoms): 886 s on 16 vCPUs (Intel Xeon).", "r²SCAN+rVV10 force constants in VASP, 4 runs (96 to 101 atoms): 433 to 612 s each on 16 vCPUs (AMD EPYC, Intel Xeon).", "r²SCAN+rVV10 elastic constants in VASP, 6 runs (96 to 101 atoms): 589 to 1,099 s each on 16 vCPUs (AMD EPYC, Intel Xeon).", "HSE06 levels in VASP, 4 runs (96 to 101 atoms): 105 to 162 s each on 16 vCPUs (AMD EPYC, Intel Xeon).", "r²SCAN optical spectrum in VASP, 4 runs (96 to 101 atoms): 354 to 753 s each on 16 vCPUs (AMD EPYC, Intel Xeon)."]}